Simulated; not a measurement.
{"formula": "Pb2ZrTiO6", "space_group": "R3m", "property": "a dopant's or impurity's charge states, levels and formation energy", "of": {"defect": "Rh on Pb's site", "site": ["Pb", "3a", 0, 0, 0]}, "series": ["Guests on Pb's site in Pb2ZrTiO6 (R3m)", "Rh on Pb's site in different crystals"], "results": {"r²SCAN": {"method": {"name": "r²SCAN supercell at one k-point, searched from several starting structures in PBEsol, corrected for its size, and set against HSE06's band edges, with the energies of the states that are stable or nearly so from a larger supercell of 130 atoms", "program": "VASP 6.6.1 for the supercells and the alignment of the band edges, and our DFT code for the host's permittivities, gap in HSE06 and competing phases, with our own scripts for the search, the relaxations and the size correction", "known_error": "As it's run here, against 33 measured levels of 4d and 5d metals on a site (21 in Si or Ge), this method was 0.18 eV off on average, or 14% of the gap (35% at worst), and mostly too high, where guessing mid-gap is 26% off. Any that it didn't find in the gap (5) count as at its edge. That passed our mark. The tests of the method as it's run here weren't blind: the calculation, and our rules for which values count, were refined after results on those cases had been seen, though nothing was fitted to them. Formation energies were checked only for 8 interstitial 3d metals in Si, and were 0.43 eV (16%) from measured ones on average, and mostly too low.", "formation_energies": "They are VASP's, all lowered by 0.05 eV, which is our DFT code's difference from it on single points at a charge of −1, each with its own elements. That is because VASP's PAW files here are lighter. At a charge of +4 the shifted energy still lies about 0.12 eV above our DFT code's."}, "values": {"host_band_gap_in_HSE06_eV": 3.88, "stable_charges": [4, 2, 1, 0, -1], "further_charges_may_be_stable": true, "transition_levels": [{"charges": "+4/+2", "above_valence_band_eV": 0.47, "below_conduction_band_eV": 3.41}, {"charges": "+2/+1", "above_valence_band_eV": 0.72, "below_conduction_band_eV": 3.16}, {"charges": "+1/0", "above_valence_band_eV": 1.5, "below_conduction_band_eV": 2.38}, {"charges": "0/-1", "above_valence_band_eV": 1.73, "below_conduction_band_eV": 2.15}], "formation_energy_with_fermi_level_at_valence_band_top_eV": {"+4": -1.35, "+3": -0.68, "+2": -0.41, "+1": 0.3, "0": 1.8, "-1": 3.53}, "formation_energy_with_fermi_level_in_mid_gap_eV": 1.59, "growth_for_these_energies": {"favours_the_defect": "most", "chemical_potentials_from_elements_at_0_K_eV": {"Rh": 0.0, "Pb": -0.93}, "in_equilibrium_with": ["the phases into which the crystal would decompose, in its place", "elemental Rh", "solid Pb₃Rh₇O₁₅ from the Materials Project", "solid PbO from the Materials Project"]}, "unpaired_electrons": {"+4": 3, "+2": 1, "+1": 0, "0": 1, "-1": 0}, "capture_of_a_carrier": {"charge_before": 0, "captures": "electron", "zero_phonon_line_eV": 2.15, "relaxation_energy_eV": 0.63, "mean_phonon_energy_meV": 44, "huang_rhys_factor": null, "classical_barrier_to_nonradiative_capture_eV": 0.92, "emission_peak_if_radiative_eV": 1.52, "emission_width_at_300_K_eV": 0.47}}, "bader_charges": {"method": "Bader's partition of r²SCAN's density in our DFT code, on VASP's structures and spins, in units of e. They are usually much smaller than formal charges.", "by_the_cell's_charge": {"+4": {"guest": 1.48, "atom_that_it_replaces": 1.39, "nearest_neighbours": [{"element": "O", "count": 4, "mean_charge": -1.05, "in_the_perfect_crystal": -1.3}]}, "+2": {"guest": 1.52, "atom_that_it_replaces": 1.39, "nearest_neighbours": [{"element": "O", "count": 5, "mean_charge": -1.14, "in_the_perfect_crystal": -1.3}]}, "+1": {"guest": 1.27, "atom_that_it_replaces": 1.39, "nearest_neighbours": [{"element": "O", "count": 5, "mean_charge": -1.19, "in_the_perfect_crystal": -1.3}]}, "0": {"guest": 0.83, "atom_that_it_replaces": 1.39, "nearest_neighbours": [{"element": "O", "count": 4, "mean_charge": -1.23, "in_the_perfect_crystal": -1.3}]}, "−1": {"guest": 0.53, "atom_that_it_replaces": 1.39, "nearest_neighbours": [{"element": "O", "count": 4, "mean_charge": -1.24, "in_the_perfect_crystal": -1.3}]}}}, "second_code": {"method": "Our DFT code repeated the stable states in r²SCAN as single points on VASP's structures and spins, with its own PAW files and its own energies of the elements. It then searched each for a lower electronic state, with the spin free and the atoms held. The structures, the band edges, any change in a larger supercell and any hydrogen-like estimate are taken from the first calculation, so those aren't checked.", "levels_above_valence_band": {"(+4/+2)": {"VASP_eV": 0.47, "dft_eV": 0.52, "difference_as_percent_of_the_gap": 1.4}, "(+2/+1)": {"VASP_eV": 0.72, "dft_eV": 0.74, "difference_as_percent_of_the_gap": 0.5}, "(+1/0)": {"VASP_eV": 1.5, "dft_eV": 1.46, "difference_as_percent_of_the_gap": -1.0}, "(0/−1)": {"VASP_eV": 1.73, "dft_eV": 1.76, "difference_as_percent_of_the_gap": 0.9}}, "formation_energy_from_the_elements_in_mid_gap": {"VASP_eV": 2.58, "dft_eV": 2.52, "difference_as_percent": -2.0}, "search_by_charge": {"+4": "It found no state more than 0.05 eV lower.", "+2": "It found no state more than 0.05 eV lower.", "+1": "It found no state more than 0.05 eV lower.", "0": "It found no state more than 0.05 eV lower.", "−1": "It found no state more than 0.05 eV lower."}}, "g0w0": {"method": "Our DFT code ran G₀W₀ from r²SCAN, without spin–orbit coupling, on the host's own cell, with a k-mesh of 4×4×4, and on the defect's closed shells, with the supercell's 60 sites and one k-point. A closed shell's quasiparticle gives the level with the atoms held, and our own code corrects that for the cell's size, taking its charge as a point. VASP's energy of the relaxation that follows is added where an electron leaves, and subtracted where one arrives. A level that takes several electrons at once is the mean of its steps. These levels weren't converged in the cell's size or checked against measurements, and a d or f level can depend strongly on the functional from which G₀W₀ starts.", "host's_gap_eV": 4.11, "levels": {"(+2/+1)": {"r²SCAN's_level_as_percent_of_HSE06's_gap": 19, "G₀W₀'s_level_above_its_valence_band_eV": 0.67, "as_percent_of_its_gap": 16, "steps": [{"from_charge": 1, "to_charge": 2, "G₀W₀'s_level_with_the_atoms_held_eV": 0.03, "r²SCAN's_relaxation_energy_eV": 0.72, "change_in_a_larger_supercell_eV": -0.08}]}, "(+1/0)": {"r²SCAN's_level_as_percent_of_HSE06's_gap": 39, "G₀W₀'s_level_above_its_valence_band_eV": 1.64, "as_percent_of_its_gap": 40, "steps": [{"from_charge": 1, "to_charge": 0, "G₀W₀'s_level_with_the_atoms_held_eV": 3.26, "r²SCAN's_relaxation_energy_eV": 1.64, "change_in_a_larger_supercell_eV": 0.02}]}, "(0/−1)": {"r²SCAN's_level_as_percent_of_HSE06's_gap": 44, "G₀W₀'s_level_above_its_valence_band_eV": 1.8, "as_percent_of_its_gap": 44, "steps": [{"from_charge": -1, "to_charge": 0, "G₀W₀'s_level_with_the_atoms_held_eV": 1.2, "r²SCAN's_relaxation_energy_eV": 0.66, "change_in_a_larger_supercell_eV": -0.05}]}}}}, "HSE06": {"method": {"name": "HSE06 supercell at one k-point, with the atoms relaxed from where r²SCAN left them after a search in PBEsol, and corrected for its size, with r²SCAN's changes of energy in a larger supercell of 130 atoms", "program": "Our DFT code, after the semilocal runs in VASP 6.6.1, with our own scripts for the search, the relaxations and the size correction", "known_error": "As it's run here, against 33 measured levels of 4d and 5d metals on a site (21 in Si or Ge), this method was 0.12 eV off on average, or 10% of the gap (32% at worst), and mostly too high, where guessing mid-gap is 26% off. Any that it didn't find in the gap (6) count as at its edge. That passed our mark. The tests of the method as it's run here weren't blind: the calculation, and our rules for which values count, were refined after results on those cases had been seen, though nothing was fitted to them."}, "values": {"host_band_gap_eV": 3.92, "stable_charges": [4, 3, 2, 1, 0, -1], "further_charges_may_be_stable": true, "transition_levels": [{"charges": "+4/+3", "above_valence_band_eV": 0.34, "below_conduction_band_eV": 3.58}, {"charges": "+3/+2", "above_valence_band_eV": 0.42, "below_conduction_band_eV": 3.5}, {"charges": "+2/+1", "above_valence_band_eV": 0.46, "below_conduction_band_eV": 3.46}, {"charges": "+1/0", "above_valence_band_eV": 1.3, "below_conduction_band_eV": 2.62}, {"charges": "0/-1", "above_valence_band_eV": 1.87, "below_conduction_band_eV": 2.05}], "capture_of_a_carrier": {"charge_before": 0, "captures": "electron", "zero_phonon_line_eV": 2.05, "relaxation_energy_eV": 0.68, "mean_phonon_energy_meV": 48, "huang_rhys_factor": null, "classical_barrier_to_nonradiative_capture_eV": 0.7, "emission_peak_if_radiative_eV": 1.37, "emission_width_at_300_K_eV": 0.5}}}, "DD-RSH-CAM": {"method": {"name": "DD-RSH-CAM supercell at one k-point, with the atoms relaxed from where r²SCAN left them after a search in PBEsol, and corrected for its size, with r²SCAN's changes of energy in a larger supercell of 130 atoms", "program": "Our DFT code, after the semilocal runs in VASP 6.6.1, with our own scripts for the search, the relaxations and the size correction", "known_error": "As it's run here, against 31 measured levels of 4d and 5d metals on a site (21 in Si or Ge), this method was 0.17 eV off on average, or 13% of the gap (32% at worst), and mostly too high, where guessing mid-gap is 25% off. Any that it didn't find in the gap (6) count as at its edge. That passed our mark. It gave no value for 2 more. The tests of the method as it's run here weren't blind: the calculation, and our rules for which values count, were refined after results on those cases had been seen, though nothing was fitted to them."}, "values": {"host_band_gap_eV": 4.42, "stable_charges": [4, 3, 1, 0, -1], "further_charges_may_be_stable": true, "transition_levels": [{"charges": "+4/+3", "above_valence_band_eV": 0.56, "below_conduction_band_eV": 3.86}, {"charges": "+3/+1", "above_valence_band_eV": 0.73, "below_conduction_band_eV": 3.69}, {"charges": "+1/0", "above_valence_band_eV": 1.34, "below_conduction_band_eV": 3.07}, {"charges": "0/-1", "above_valence_band_eV": 2.36, "below_conduction_band_eV": 2.05}], "capture_of_a_carrier": {"charge_before": -1, "captures": "hole", "zero_phonon_line_eV": 2.36, "relaxation_energy_eV": 0.81, "mean_phonon_energy_meV": 47, "huang_rhys_factor": null, "classical_barrier_to_nonradiative_capture_eV": 0.75, "emission_peak_if_radiative_eV": 1.55, "emission_width_at_300_K_eV": 0.54}}}}, "agreement": "The functionals r²SCAN, HSE06 and DD-RSH-CAM agree that this defect can turn positive (a donor level) or negative (an acceptor level), but not on its charges: in r²SCAN it is stable at a charge of +4, +2, +1, 0 and −1; in HSE06 at +4, +3, +2, +1, 0 and −1; in DD-RSH-CAM at +4, +3, +1, 0 and −1. A level counts here however deep it is, and needn't dope the crystal. Further charges may be stable in each. Of the levels that can be compared, (+1/0) differs most: r²SCAN, HSE06 and DD-RSH-CAM put it 39%, 33% and 30% of the way up their gaps, and differ by 9% of the gap. These results aren't independent: the hybrids start from r²SCAN's structures and spins, or from each other's, and try no other charge, and r²SCAN takes HSE06's band edges.", "formation_energy_from_the_elements_in_mid_gap": {"about": "The guest comes from its element at 0 K, and any atom that it replaces returns to its own, so no compound limits their chemical potentials. The Fermi level is in the middle of HSE06's gap, and each method has its own lowest charge there. The elements have r²SCAN's structures and magnetic orders in each method, but for weak moments and moves worth under 0.05 eV, and any change that r²SCAN found in a larger supercell is added in each. Unless it's noted otherwise, the r²SCAN and rev-vdW-DF2 values are VASP's, shifted by our DFT code's difference from it on single points in r²SCAN. The HSE06 value comes from the same code and supercells as its levels, with no dispersion forces. The rev-vdW-DF2 value comes from single points in VASP on r²SCAN's structures and spins, at each charge within 0.5 eV of the lowest in r²SCAN. HSE06's and rev-vdW-DF2's formation energies haven't been checked against measurements. HSE06's value rests on elemental Rh, and a hybrid is poorly suited to a metal with partly filled d bands.", "r²SCAN": {"program": "VASP, shifted towards our DFT code", "charge": -1, "energy_eV": 2.52}, "HSE06": {"program": "our DFT code", "charge": -1, "energy_eV": 1.76, "by_charge_with_fermi_level_at_valence_band_top_eV": {"+4": -0.67, "+3": -0.33, "+2": 0.09, "+1": 0.55, "0": 1.85, "−1": 3.72}}, "rev-vdW-DF2": {"program": "VASP, shifted towards our DFT code", "charge": -1, "energy_eV": 2.55}, "agreement": {"on_the_sign": "they agree", "spread_eV": 0.79, "spread_as_percent_of_the_mean_size": 35}}, "explaining_quantities": {"about": "These are for the first supercell, and the charges that came out stable, except those whose energy is only an estimate. Each functional relaxes from the last one's structure, and stops once it's predicted to gain under 8 meV more (16 in r²SCAN, after its first step), so distances may be a few hundredths of an Å off its own minimum, or still the last one's. One k-point can split bonds that should be equal, by as much as 6% for a soft centre in a narrow gap, and so a splitting of that size doesn't show a real distortion. A guest's move off its site may be false too. Orbitals are Kohn–Sham ones at the supercell's one k-point, which misses the band edges, and count from that functional's own valence-band top with no correction for the cell's charge, so they aren't transition levels. The nearest atoms needn't all be bonded.", "host_band_edges_on_r²SCAN's_structure_with_the_mean_potentials_aligned": {"r²SCAN": {"valence_band_top_eV": 0.0, "conduction_band_bottom_eV": 2.99}, "HSE06": {"valence_band_top_eV": -0.43, "conduction_band_bottom_eV": 3.45}}, "host_static_permittivity_in_r²SCAN_principal_values": [30.0, 177.4, 177.4], "r²SCAN": {"moments_and_shares": "within VASP's atomic spheres", "nearest_atoms_of_the_replaced_atom_Å": {"O": [2.47, 2.47, 2.47, 2.91, 2.91, 2.91, 2.92, 2.92, 2.93]}, "by_charge": {"+4": {"nearest_atoms_Å": {"O": [1.89, 1.9, 1.9, 1.9], "Pb": [2.83], "Zr": [3.04, 3.07], "Ti": [3.1, 3.14]}, "guest_off_its_site_Å": 1.69, "largest_move_of_a_host_atom_Å": 0.52, "the_cell's_moment_μB": 3, "moment_on_the_guest_μB": 1.64, "highest_filled_orbital": {"eV": -0.25, "percent_on_the_guest": 1}, "lowest_empty_orbital": {"eV": 0.51, "percent_on_the_guest": 60}}, "+2": {"nearest_atoms_Å": {"O": [1.93, 1.97, 1.99, 2.04, 2.05, 3.37], "Zr": [2.87], "Ti": [2.88], "Pb": [3.31]}, "guest_off_its_site_Å": 1.17, "largest_move_of_a_host_atom_Å": 0.71, "the_cell's_moment_μB": 1, "moment_on_the_guest_μB": 0.62, "highest_filled_orbital": {"eV": -0.01, "percent_on_the_guest": 35}, "lowest_empty_orbital": {"eV": 0.54, "percent_on_the_guest": 61}}, "+1": {"nearest_atoms_Å": {"O": [1.93, 2.07, 2.09, 2.1, 2.12, 3.32, 3.39], "Zr": [2.85], "Ti": [2.92]}, "guest_off_its_site_Å": 0.86, "largest_move_of_a_host_atom_Å": 0.47, "the_cell's_moment_μB": 0, "highest_filled_orbital": {"eV": 0.17, "percent_on_the_guest": 65}, "lowest_empty_orbital": {"eV": 2.16, "percent_on_the_guest": 63}}, "0": {"nearest_atoms_Å": {"O": [2.06, 2.07, 2.08, 2.08], "Pb": [2.75], "Zr": [2.87, 2.88], "Ti": [2.94, 3.05]}, "guest_off_its_site_Å": 1.68, "largest_move_of_a_host_atom_Å": 0.43, "the_cell's_moment_μB": 1, "moment_on_the_guest_μB": 0.7, "highest_filled_orbital": {"eV": 0.45, "percent_on_the_guest": 69}, "lowest_empty_orbital": {"eV": 1.54, "percent_on_the_guest": 67}}, "-1": {"nearest_atoms_Å": {"O": [2.08, 2.08, 2.09, 2.11], "Pb": [2.7], "Zr": [2.82, 2.85], "Ti": [2.9, 3.05]}, "guest_off_its_site_Å": 1.57, "largest_move_of_a_host_atom_Å": 0.38, "the_cell's_moment_μB": 0, "highest_filled_orbital": {"eV": 1.11, "percent_on_the_guest": 67}, "lowest_empty_orbital": {"eV": 3.11, "percent_on_the_guest": 2}}}}, "HSE06": {"moments_and_shares": "Hirshfeld's and Voronoi's, in our DFT code", "nearest_atoms_of_the_replaced_atom_Å": {"O": [2.42, 2.43, 2.43, 2.92, 2.92, 2.92, 2.93, 2.93, 2.93]}, "by_charge": {"+4": {"nearest_atoms_Å": {"O": [1.86, 1.86, 1.88, 1.9], "Pb": [2.92], "Zr": [3.04, 3.07], "Ti": [3.09, 3.18]}, "guest_off_its_site_Å": 1.64, "largest_move_of_a_host_atom_Å": 0.61, "the_cell's_moment_μB": 3, "moment_on_the_guest_μB": 1.66, "highest_filled_orbital": {"eV": -0.29, "percent_on_the_guest": 0}, "lowest_empty_orbital": {"eV": 1.53, "percent_on_the_guest": 45}}, "+3": {"nearest_atoms_Å": {"O": [1.83, 1.86, 1.98, 1.98], "Pb": [2.67], "Zr": [3.03, 3.03], "Ti": [3.08, 3.13]}, "guest_off_its_site_Å": 1.91, "largest_move_of_a_host_atom_Å": 0.57, "the_cell's_moment_μB": 2, "moment_on_the_guest_μB": 1.23, "highest_filled_orbital": {"eV": -0.28, "percent_on_the_guest": 1}, "lowest_empty_orbital": {"eV": 1.47, "percent_on_the_guest": 23}}, "+2": {"nearest_atoms_Å": {"O": [1.9, 1.93, 1.97, 2.04, 2.04, 3.38], "Zr": [2.88], "Ti": [2.88], "Pb": [3.27]}, "guest_off_its_site_Å": 1.21, "largest_move_of_a_host_atom_Å": 0.71, "the_cell's_moment_μB": 1, "moment_on_the_guest_μB": 0.65, "highest_filled_orbital": {"eV": -0.17, "percent_on_the_guest": 7}, "lowest_empty_orbital": {"eV": 1.5, "percent_on_the_guest": 56}}, "+1": {"nearest_atoms_Å": {"O": [1.9, 2.05, 2.06, 2.09, 2.11, 3.33, 3.39], "Zr": [2.84], "Ti": [2.91]}, "guest_off_its_site_Å": 0.86, "largest_move_of_a_host_atom_Å": 0.49, "the_cell's_moment_μB": 0, "highest_filled_orbital": {"eV": -0.18, "percent_on_the_guest": 23}, "lowest_empty_orbital": {"eV": 3.27, "percent_on_the_guest": 56}}, "0": {"nearest_atoms_Å": {"O": [2.05, 2.05, 2.07, 2.07], "Pb": [2.77], "Zr": [2.87, 2.88], "Ti": [2.95, 3.05]}, "guest_off_its_site_Å": 1.69, "largest_move_of_a_host_atom_Å": 0.45, "the_cell's_moment_μB": 1, "moment_on_the_guest_μB": 0.74, "highest_filled_orbital": {"eV": 0.31, "percent_on_the_guest": 29}, "lowest_empty_orbital": {"eV": 2.61, "percent_on_the_guest": 61}}, "-1": {"nearest_atoms_Å": {"O": [2.07, 2.07, 2.08, 2.09], "Pb": [2.73], "Zr": [2.82, 2.85], "Ti": [2.89, 3.06]}, "guest_off_its_site_Å": 1.56, "largest_move_of_a_host_atom_Å": 0.35, "the_cell's_moment_μB": 0, "highest_filled_orbital": {"eV": 1.14, "percent_on_the_guest": 58}, "lowest_empty_orbital": {"eV": 4.09, "percent_on_the_guest": 1}}}}, "DD-RSH-CAM": {"moments_and_shares": "Hirshfeld's and Voronoi's, in our DFT code", "nearest_atoms_of_the_replaced_atom_Å": {"O": [2.4, 2.41, 2.41, 2.93, 2.93, 2.93, 2.94, 2.94, 2.94]}, "by_charge": {"+4": {"nearest_atoms_Å": {"O": [1.85, 1.86, 1.86, 1.91], "Pb": [2.99], "Zr": [3.04, 3.09], "Ti": [3.08, 3.17]}, "guest_off_its_site_Å": 1.54, "largest_move_of_a_host_atom_Å": 0.69, "the_cell's_moment_μB": 3, "moment_on_the_guest_μB": 1.76, "highest_filled_orbital": {"eV": -0.26, "percent_on_the_guest": 0}, "lowest_empty_orbital": {"eV": 2.32, "percent_on_the_guest": 45}}, "+3": {"nearest_atoms_Å": {"O": [1.83, 1.84, 1.97, 1.98], "Pb": [2.7], "Zr": [3.03, 3.05], "Ti": [3.09, 3.12]}, "guest_off_its_site_Å": 1.92, "largest_move_of_a_host_atom_Å": 0.6, "the_cell's_moment_μB": 2, "moment_on_the_guest_μB": 1.35, "highest_filled_orbital": {"eV": -0.26, "percent_on_the_guest": 0}, "lowest_empty_orbital": {"eV": 1.92, "percent_on_the_guest": 19}}, "+1": {"nearest_atoms_Å": {"O": [1.89, 2.05, 2.06, 2.07, 2.12, 3.31, 3.37], "Zr": [2.85], "Ti": [2.92]}, "guest_off_its_site_Å": 0.83, "largest_move_of_a_host_atom_Å": 0.48, "the_cell's_moment_μB": 0, "highest_filled_orbital": {"eV": -0.25, "percent_on_the_guest": 4}, "lowest_empty_orbital": {"eV": 3.89, "percent_on_the_guest": 56}}, "0": {"nearest_atoms_Å": {"O": [2.05, 2.05, 2.06, 2.06], "Pb": [2.8], "Zr": [2.88, 2.89], "Ti": [2.94, 3.06]}, "guest_off_its_site_Å": 1.66, "largest_move_of_a_host_atom_Å": 0.45, "the_cell's_moment_μB": 1, "moment_on_the_guest_μB": 0.8, "highest_filled_orbital": {"eV": 0.22, "percent_on_the_guest": 23}, "lowest_empty_orbital": {"eV": 3.46, "percent_on_the_guest": 60}}, "-1": {"nearest_atoms_Å": {"O": [2.07, 2.07, 2.08, 2.08], "Pb": [2.73], "Zr": [2.81, 2.85], "Ti": [2.9, 3.05]}, "guest_off_its_site_Å": 1.55, "largest_move_of_a_host_atom_Å": 0.32, "the_cell's_moment_μB": 0, "highest_filled_orbital": {"eV": 1.18, "percent_on_the_guest": 58}, "lowest_empty_orbital": {"eV": 4.75, "percent_on_the_guest": 1}}}}}, "structure": {"host": {"relaxed_in": "r²SCAN", "relaxed_by": "our DFT code", "cell": {"a": 5.734, "c": 14.243}, "sites": [["Pb", "3a", 0, 0, 0], ["Pb", "3a", 0, 0, 0.4975], ["Zr", "3a", 0, 0, 0.7297], ["Ti", "3a", 0, 0, 0.2297], ["O", "9b", 0.1667, 0.8333, 0.2936], ["O", "9b", 0.1768, 0.8232, 0.7988]], "starting_structure": "a calculated one from the Materials Project"}, "defect_in_r²SCAN": {"supercell_vectors_Å": [[5.734, -6.621, -4.748], [-2.867, 8.276, -4.748], [5.734, 6.621, 4.748]], "the_16_nearest_atoms_from_the_guest_by_charge_Å": {"+4": [["O", -0.12, 1.57, 1.04], ["O", 1.32, 0.75, -1.14], ["O", -1.23, -0.8, 1.21], ["O", 0.15, -1.62, -0.99], ["Pb", 2.0, -0.82, 1.82], ["Zr", -1.47, -2.66, 0.14], ["Zr", 1.6, 2.61, 0.17], ["Ti", 1.67, -0.91, -2.44], ["Ti", -1.42, 0.85, 2.67], ["O", 2.74, 1.34, 1.37], ["O", 0.04, -0.21, -3.35], ["O", 0.28, 0.13, 3.36], ["O", -2.75, -1.6, -1.18], ["O", -2.84, 1.43, 1.47], ["O", 3.02, -1.57, -1.31], ["O", 0.23, 3.53, -1.27]], "+2": [["O", 0.98, 1.66, -0.15], ["O", 0.52, -0.07, 1.89], ["O", -1.58, 1.21, 0.13], ["O", 1.82, -0.88, -0.31], ["O", -0.31, 0.41, -1.99], ["Zr", 2.49, 0.74, 1.22], ["Ti", -0.61, 2.49, -1.31], ["Pb", 2.3, 0.72, -2.27], ["O", -2.18, -0.42, 2.54], ["O", 0.8, -2.19, -2.56], ["Pb", -0.36, 2.35, 2.55], ["Zr", -3.37, 0.62, 1.2], ["Zr", -0.61, -0.99, -3.47], ["O", -0.44, -2.67, 2.53], ["Ti", 2.3, -2.67, -1.23], ["O", -3.6, -0.99, -0.19]], "+1": [["O", -0.92, 0.55, 1.6], ["O", 0.33, -1.68, 1.17], ["O", 1.63, 0.54, 1.2], ["O", -1.9, -0.45, -0.78], ["O", -0.57, 1.85, -0.86], ["Zr", -2.46, 1.39, 0.36], ["Ti", 0.61, -0.32, 2.83], ["O", -0.84, -3.01, -1.14], ["O", 2.21, 2.29, -1.16], ["Pb", -2.2, -2.02, 1.77], ["Pb", 0.36, 3.05, 1.7], ["Ti", -2.27, -1.97, -1.96], ["Zr", 3.33, 1.31, 0.35], ["Zr", 0.62, -3.54, 0.34], ["O", -0.86, -1.23, -3.31], ["Ti", 0.72, 2.99, -1.98]], "0": [["O", -1.38, -0.8, 1.31], ["O", -0.06, 1.63, 1.27], ["O", 0.09, -1.69, -1.21], ["O", 1.46, 0.79, -1.26], ["Pb", 1.94, -1.04, 1.66], ["Zr", -1.33, -2.53, 0.22], ["Zr", 1.54, 2.43, 0.2], ["Ti", 1.62, -0.93, -2.27], ["Ti", -1.32, 0.81, 2.62], ["O", -2.81, -1.77, -1.2], ["O", -2.86, 1.48, 1.45], ["O", 0.16, -0.14, -3.55], ["O", 2.95, -1.7, -1.22], ["O", 0.18, 3.4, -1.23], ["O", 0.08, 0.02, 3.62], ["O", 3.04, 1.57, 1.25]], "-1": [["O", -1.38, -0.8, 1.33], ["O", -0.05, 1.62, 1.3], ["O", 0.12, -1.71, -1.2], ["O", 1.52, 0.78, -1.23], ["Pb", 1.88, -0.98, 1.68], ["Zr", -1.2, -2.54, 0.26], ["Zr", 1.59, 2.36, 0.26], ["Ti", 1.68, -0.93, -2.17], ["Ti", -1.24, 0.79, 2.67], ["O", 0.25, -0.15, -3.5], ["O", -2.8, -1.85, -1.09], ["O", 0.26, 3.34, -1.18], ["O", -2.83, 1.47, 1.58], ["O", 0.22, -0.08, 3.58], ["O", 2.99, -1.71, -1.08], ["O", 3.02, 1.45, 1.36]]}}}, "notes": {"on all the methods": ["Charges from +4 to −1 were calculated, in a supercell of 60 atoms whose images lie 10.0 Å apart. There, at one mean-value k-point, away from Γ, VASP relaxed 157 defect structures with PBEsol, and then, with r²SCAN, the best at each charge that the defect held. A relaxation stops, often at its first step in the second functional, once it is predicted to gain under 4 meV more in the first or 8 meV in the second (16 after its first step), and that gain is counted. One that runs out of steps may have up to 50 meV left. The size correction (after Kumagai and Oba) uses a static permittivity of 30 to 177 by axis. Of the structures in PBEsol, 72 began from random distortions on the reported site, at charges of +4, +3, +2, +1, 0 and −1, and eleven of these came to no usable end. Where PBEsol left other forms near the best there, the lowest few were relaxed in r²SCAN too. Last, six in PBEsol began from the best structure of a nearby charge. That stage, with its finds carried to nearby charges, lowered the first supercell's own state by 0.29 eV at +2 and 0.30 eV at +1. Since the first supercell's size can decide between close structures, four more of them, at charges of +4, +2 and +1, were relaxed in r²SCAN in a larger one too. No clearly lower state came of that. Each of two sites of Pb had its own search through the charges. The numbers here are for the site Pb1, on which the defect costs least in r²SCAN, to within 0.05 eV, at a charge of 0.", "The levels on the other site are only for information, and are from r²SCAN's energies in the first supercell, counted from HSE06's valence-band top. On Pb2 it costs 0.01 eV less in mid-gap, and has (+3/+2) at 0.31 eV; (+2/+1) at 0.96 eV; (+1/0) at 1.14 eV; (0/−1) at 1.76 eV, though not all of that is settled.", "Only the nearest neighbours are listed, so longer bonds may be left out.", "An element's sites are numbered in the order in which the structure lists them.", "Every value leaves out spin–orbit coupling, which in r²SCAN narrows the host's gap by 0.03 eV (1%).", "The host was relaxed with its symmetry kept. On a coarser k-mesh that both codes took, VASP's gap with the supercell's PAW files differs from our DFT code's in HSE06 by −0.056 eV (−1.4%), and in DD-RSH-CAM by +0.013 eV (+0.3%). The conduction-band bottom is set by our DFT code's gap, so depths below it from VASP's cells would change by as much against VASP's own.", "DD-RSH-CAM's share of exact exchange comes from the electronic permittivity in r²SCAN, and wasn't made self-consistent. Fitted to the screening in the random-phase approximation on r²SCAN's bands, its inverse range is 1.40 Å⁻¹.", "The search can still miss a lower structure. In 91 settled defects of a random sample, twelve further random starting structures at each charge that they held lowered the least energy at some Fermi level by over 0.1 eV in 11, in r²SCAN's first supercell. The median of those falls was 0.4 eV (17% of the gap), and the largest 1.9 eV. Counting unstable charges too, 27 of 424 states fell by over 0.1 eV. This record's values include no such further random structures.", "At a charge of +2 and +1, the stage with random starts replaced the search's earlier state, for a gain of under 0.5 eV. That earlier state may not have gone on to any larger supercell or hybrid, where it could be the lower. ", "To scale any error here, 0.1 eV is 2.6% of this crystal's gap in HSE06. The tests and other runs of ours that the methods' notes cite mostly used earlier builds of the programs."], "on r²SCAN": ["Aligned by the mean electrostatic potential, HSE06's valence-band top lies 0.43 eV below r²SCAN's, and its conduction-band bottom 0.46 eV above r²SCAN's, whose gap is 2.99 eV with the supercell's settings. Unless it is said below, a deep level stays put while those edges move, so its depth changes by that edge's shift.", "With r²SCAN, VASP also relaxed the states that are stable or nearly so in a larger supercell, of 130 atoms whose images lie 12.8 Å apart, and corrected them likewise. That changed their energies by 0.00 eV at +4, +0.18 eV at +3, +0.10 eV at +2, +0.03 eV at +1, +0.05 eV at 0 and −0.01 eV at −1. The results include those changes, while the structures and the relaxation that follows a capture are the first cell's. Any other charge takes the change of the nearest one that was repeated. Counting from the valence-band top, the first cell alone gave (+4/+2) at 0.42 eV; (+2/+1) at 0.79 eV; (+1/0) at 1.48 eV; (0/−1) at 1.78 eV.", "The level (+4/+2) takes more than one electron at once (negative U), and there the charge +3 lies 0.20 eV higher.", "At a charge of +1, it has 5 O at 1.93 to 2.12 Å, where Pb had 9 O at 2.44 to 2.92 Å (of which 4 O are now 3.32 to 3.77 Å away), and lies 0.9 Å off the site. At a charge of 0, with one unpaired electron and 72% of the atoms' spin on one Rh, it has 4 O at 2.07 Å, where Pb had 9 O at 2.44 to 2.92 Å (of which 5 O are now 3.53 to 4.53 Å away), and lies 1.7 Å off the site. At a charge of +2, with one unpaired electron and 61% of the atoms' spin on one Rh, it has 5 O at 1.93 to 2.05 Å, where Pb had 9 O at 2.44 to 2.92 Å (of which 5 O are now 3.37 to 3.95 Å away), and lies 1.2 Å off the site, and 2 O atoms have moved 0.6 to 0.7 Å towards the defect's site. At a charge of −1, it has 4 O at 2.08 to 2.11 Å, where Pb had 9 O at 2.44 to 2.92 Å (of which 5 O are now 3.53 to 4.46 Å away), and lies 1.6 Å off the site. At a charge of +4, with three unpaired electrons and 54% of the atoms' spin on one Rh, it has 4 O at 1.90 Å, where Pb had 9 O at 2.44 to 2.92 Å (of which 5 O are now 3.40 to 4.59 Å away), and lies 1.7 Å off the site.", "These energies put the crystal 31 meV per atom above its competing phases of other formulas, so it is taken as level with them, which narrows the chemical potentials' range or fixes them.", "At a charge of 0 the defect can capture an electron from the conduction-band bottom, which frees 2.15 eV. The atoms then move, by 6.6 amu^½ Å in mass-weighted distance, and give 0.63 eV to phonons, so the emission peaks at 1.52 eV. Of that relaxation, 0.26 eV is the correction for the cell's size, mostly for the ions' polarisation beyond it. The motion and its forces are only those within the cell. By the forces that set off that motion, the phonons' mean energy is 44 meV. That makes the band 0.39 eV wide at half its height in the cold, and 0.47 eV at 300 K. The two states' parabolas cross 0.92 eV up, which is the classical barrier to capture without light. Any error in HSE06's gap passes into these energies. Stiff modes rule the phonons' mean energy, and far softer ones the atoms' motion, so that Huang–Rhys factor can't be trusted. This isn't the light of a transition within Rh's own d or f shells, which wasn't calculated. The electron is taken from its band's edge, though by this method it first traps itself in this crystal, by 0.39 eV, which would lower the zero-phonon line by as much. In our tests of an earlier version of this method in GaN, emission peaks were 0.15 to 0.9 eV too low, or 4 to 26% of its gap.", "At a charge of +4, +3 and +1 at least one starting structure didn't settle, or moved atoms too far out for this cell, and is left out. Where Rh has a partly filled d or f shell, its levels are less sure, since r²SCAN misplaces such a shell. The search stops at a charge of +4, though the defect may have more electrons to lose. So a level may be missing, and the formation energy too high where the Fermi level is low. Runs beyond it were made, but some didn't settle or moved atoms too far out for this cell.", "O₂ is taken as no richer than at 1000 K and 1 bar, and all else is at 0 K. With the Fermi level less than 0.34 eV above the valence-band top, or less than 0.35 eV below the conduction-band bottom, its energy is below zero, so it would form until it had pushed the Fermi level back.", "The charge 0 is stable by only 0.11 eV, which is within this method's error, so it may not be stable at all. In such a compound of Pb and Ti, HSE06's gap may be too wide as well as too narrow, and the levels' depths err with it. The edges' error also passes into the formation energies of charged states, and of those with a shallow or localised carrier.", "The chemical potentials rest on energies at 0 K in r²SCAN, by our DFT code, of the elements, the host and any competing phases, each relaxed within its symmetry and searched for lower magnetic states in small cells. Those phases were picked from lists of known and predicted crystals by earlier calculations and learned potentials' estimates, so one may have been missed. Unmeasured cells that seem to be only the host with a little of the guest weren't counted."], "on HSE06": ["Our DFT code then relaxed the perfect cell and six of the defect's structures in HSE06, on the same lattice. The perfect cell's atoms moved by up to 0.04 Å, which gained 0.07 eV, and the defect's structures were given the same moves beforehand. The valence-band top and the gap of 3.92 eV are HSE06's by our DFT code for the crystal's own cell, whose atoms were relaxed likewise, but on a k-mesh and with its symmetry kept. That widened the gap by 0.04 eV.", "At each structure's end our DFT code searched for a lower electronic state, with the net spin free. The atoms were held in that search, so it can miss a state that is lower only once they have moved. For the states that count it found none more than 0.03 eV lower.", "With r²SCAN, VASP also relaxed the states that are stable or nearly so in a larger supercell, of 130 atoms whose images lie 12.8 Å apart, and corrected them likewise. That changed their energies by 0.00 eV at +4, +0.18 eV at +3, +0.10 eV at +2, +0.03 eV at +1, +0.05 eV at 0 and −0.01 eV at −1. HSE06 wasn't run in that cell, and its energies at those charges are given the same changes. Any other charge takes the change of the nearest one that was repeated.", "As the Fermi level rises through the gap, the defect's charge goes from +4 to +3, then +2, then +1, then 0, then −1. (+4/+3) lies 0.34 eV above the valence-band top and 3.58 eV below the conduction-band bottom. (+3/+2) lies 0.42 eV above the valence-band top and 3.50 eV below the conduction-band bottom. (+2/+1) lies 0.46 eV above the valence-band top and 3.46 eV below the conduction-band bottom. (+1/0) lies 1.30 eV above the valence-band top and 2.62 eV below the conduction-band bottom. (0/−1) lies 1.87 eV above the valence-band top and 2.05 eV below the conduction-band bottom.", "Counting from the valence-band top, the study from r²SCAN's energies, in HSE06's gap of 3.88 eV on r²SCAN's structure, has (+4/+2) at 0.47 eV; (+2/+1) at 0.72 eV; (+1/0) at 1.50 eV; (0/−1) at 1.73 eV.", "At a charge of +1, it has 5 O at 1.90 to 2.11 Å, where Pb had 3 O at 2.40 Å, and lies 0.9 Å off the site. At a charge of +2, with one unpaired electron and 61% of the atoms' spin on one Rh, it has 5 O at 1.90 to 2.04 Å, where Pb had 3 O at 2.40 Å (of which 2 O are now 3.38 to 3.71 Å away), and lies 1.2 Å off the site, and 2 O atoms have moved 0.6 to 0.7 Å towards the defect's site. At a charge of 0, with one unpaired electron and 74% of the atoms' spin on one Rh, it has 4 O at 2.06 Å, where Pb had 3 O at 2.40 Å (of which 1 O is now 3.54 Å away), and lies 1.7 Å off the site. At a charge of +3, with two unpaired electrons and 56% of the atoms' spin on one Rh, it has 4 O at 1.83 to 1.98 Å, where Pb had 3 O at 2.40 Å (of which 1 O is now 3.57 Å away), and lies 1.9 Å off the site. At a charge of −1, it has 4 O at 2.07 to 2.09 Å, where Pb had 3 O at 2.40 Å (of which 1 O is now 3.54 Å away), and lies 1.6 Å off the site.", "The defect's own relaxation in HSE06 gained 0.18 eV at +4, 0.17 eV at +3, 0.12 eV at +2, 0.07 eV at +1, 0.07 eV at 0 and 0.08 eV at −1.", "At a charge of 0 the defect can capture an electron from the conduction-band bottom, which frees 2.05 eV. The atoms then move, by 6.7 amu^½ Å in mass-weighted distance, and give 0.68 eV to phonons, so the emission peaks at 1.37 eV. Of that relaxation, 0.27 eV is the correction for the cell's size, mostly for the ions' polarisation beyond it. The motion and its forces are only those within the cell. By the forces that set off that motion, the phonons' mean energy is 48 meV. That makes the band 0.43 eV wide at half its height in the cold, and 0.50 eV at 300 K. The two states' parabolas cross 0.70 eV up, which is the classical barrier to capture without light. Any error in HSE06's gap passes into these energies. Stiff modes rule the phonons' mean energy, and far softer ones the atoms' motion, so that Huang–Rhys factor can't be trusted. This isn't the light of a transition within Rh's own d or f shells, which wasn't calculated. This hybrid's light, as it's calculated here, wasn't checked against measurement.", "At a charge of +4, +3 and +1 at least one starting structure didn't settle, or moved atoms too far out for this cell, and is left out. Where Rh has a partly filled d or f shell, its levels are less sure, since its starting structures and spins come from semilocal functionals, and a hybrid too can misplace such a shell. The search stops at a charge of +4, though the defect may have more electrons to lose. So a level may be missing where the Fermi level is low. Runs beyond it were made, but some didn't settle or moved atoms too far out for this cell.", "The charges +3 and +2 are stable by 0.04 eV at most, which is within this method's error, so they may not all be stable. In such a compound of Pb and Ti, HSE06's gap may be too wide as well as too narrow, and the levels' depths err with it.", "The search can miss holes that are trapped on separate anions, and the hybrid was given a further start for them only where its notes say so, on one choice of atoms. So a state with several holes may lie lower than any here, by some tenths of an eV or more, which would move or add levels on the valence band's side."], "on DD-RSH-CAM": ["Our DFT code then relaxed the perfect cell and six of the defect's structures in DD-RSH-CAM, on the same lattice. The perfect cell's atoms moved by up to 0.06 Å, which gained 0.17 eV, and the defect's structures were given the same moves beforehand. The valence-band top and the gap of 4.42 eV are DD-RSH-CAM's by our DFT code for the crystal's own cell, whose atoms were relaxed likewise, but on a k-mesh and with its symmetry kept. That widened the gap by 0.05 eV. DD-RSH-CAM's share of exact exchange falls from 100% at short range to 16% at long range, which is the inverse of the crystal's electronic permittivity, and is half way between at 0.3 Å. Where a band edge is made of d levels whose shell isn't full, DD-RSH-CAM's gap can be far too wide: by 1 to 3 eV in the monoxides from MnO to NiO (Liu et al., 2020, J. Phys.: Condens. Matter 32, 015502). In our tests it is 0.7 eV too wide in TiO₂, whose shell is empty, and in LiCoO₂, whose cobalt has no moment, it is 6.5 eV where HSE06 gives 4.2.", "At each structure's end our DFT code searched for a lower electronic state, with the net spin free. The atoms were held in that search, so it can miss a state that is lower only once they have moved. For the states that count it found none more than 0.03 eV lower.", "With r²SCAN, VASP also relaxed the states that are stable or nearly so in a larger supercell, of 130 atoms whose images lie 12.8 Å apart, and corrected them likewise. That changed their energies by 0.00 eV at +4, +0.18 eV at +3, +0.10 eV at +2, +0.03 eV at +1, +0.05 eV at 0 and −0.01 eV at −1. DD-RSH-CAM wasn't run in that cell, and its energies at those charges are given the same changes. Any other charge takes the change of the nearest one that was repeated.", "As the Fermi level rises through the gap, the defect's charge goes from +4 to +3, then +1, then 0, then −1. (+4/+3) lies 0.56 eV above the valence-band top and 3.86 eV below the conduction-band bottom. (+3/+1) lies 0.73 eV above the valence-band top and 3.69 eV below the conduction-band bottom. It takes more than one electron at once (negative U), and there the charge +2 lies 0.19 eV higher. (+1/0) lies 1.34 eV above the valence-band top and 3.07 eV below the conduction-band bottom. (0/−1) lies 2.36 eV above the valence-band top and 2.05 eV below the conduction-band bottom.", "Counting from the valence-band top, the study from r²SCAN's energies, in HSE06's gap of 3.9 eV, has (+4/+2) at 0.47 eV; (+2/+1) at 0.72 eV; (+1/0) at 1.50 eV; (0/−1) at 1.73 eV. That puts (+4/+2) 3.41 eV, (+2/+1) 3.16 eV, (+1/0) 2.38 eV and (0/−1) 2.15 eV below HSE06's conduction-band bottom.", "At a charge of +1, it has 5 O at 1.89 to 2.12 Å, where Pb had 3 O at 2.38 Å, and lies 0.8 Å off the site. At a charge of 0, with one unpaired electron and 76% of the atoms' spin on one Rh, it has 4 O at 2.05 Å, where Pb had 3 O at 2.38 Å (of which 1 O is now 3.52 Å away), and lies 1.7 Å off the site. At a charge of +3, with two unpaired electrons and 58% of the atoms' spin on one Rh, it has 4 O at 1.83 to 1.98 Å, where Pb had 3 O at 2.38 Å (of which 1 O is now 3.57 Å away), and lies 1.9 Å off the site. At a charge of −1, it has 4 O at 2.07 Å, where Pb had 3 O at 2.38 Å (of which 1 O is now 3.51 Å away), and lies 1.5 Å off the site. At a charge of +4, with three unpaired electrons and 56% of the atoms' spin on one Rh, it has 4 O at 1.85 to 1.91 Å, where Pb had 3 O at 2.38 Å (of which 1 O is now 3.47 Å away), and lies 1.5 Å off the site.", "The defect's own relaxation in DD-RSH-CAM gained 0.42 eV at +4, 0.37 eV at +3, 0.29 eV at +2, 0.18 eV at +1, 0.15 eV at 0 and 0.17 eV at −1.", "At a charge of −1 the defect can capture a hole from the valence-band top, which frees 2.36 eV. The atoms then move, by 6.9 amu^½ Å in mass-weighted distance, and give 0.81 eV to phonons, so the emission peaks at 1.55 eV. Of that relaxation, 0.30 eV is the correction for the cell's size, mostly for the ions' polarisation beyond it. The motion and its forces are only those within the cell. By the forces that set off that motion, the phonons' mean energy is 47 meV. That makes the band 0.46 eV wide at half its height in the cold, and 0.54 eV at 300 K. The two states' parabolas cross 0.75 eV up, which is the classical barrier to capture without light. Any error in DD-RSH-CAM's gap passes into these energies. Stiff modes rule the phonons' mean energy, and far softer ones the atoms' motion, so that Huang–Rhys factor can't be trusted. This isn't the light of a transition within Rh's own d or f shells, which wasn't calculated. This hybrid's light, as it's calculated here, wasn't checked against measurement.", "At a charge of +4, +3 and +1 at least one starting structure didn't settle, or moved atoms too far out for this cell, and is left out. Where Rh has a partly filled d or f shell, its levels are less sure, since its starting structures and spins come from semilocal functionals, and a hybrid too can misplace such a shell. The search stops at a charge of +4, though the defect may have more electrons to lose. So a level may be missing where the Fermi level is low. Runs beyond it were made, but some didn't settle or moved atoms too far out for this cell.", "The search can miss holes that are trapped on separate anions, and the hybrid was given a further start for them only where its notes say so, on one choice of atoms. So a state with several holes may lie lower than any here, by some tenths of an eV or more, which would move or add levels on the valence band's side."]}, "run_times": ["HSE06 single point, with a search for lower states, in our DFT code, 2 runs (60 atoms): 108 to 232 s each on 8 vCPUs (AMD EPYC).", "HSE06 relaxation, with a search for lower states, in our DFT code, 7 runs (60 atoms): 218 to 2,752 s each on 8 vCPUs (AMD EPYC, Intel Xeon).", "HSE06 band edges of the host in our DFT code (10 atoms): 26 s on 16 vCPUs (AMD EPYC).", "HSE06 relaxation of the host's own cell in our DFT code (10 atoms): 149 s on 8 vCPUs (Intel Xeon).", "HSE06 band edges of the host in our DFT code (10 atoms): 80 s on 8 vCPUs (Intel Xeon).", "DD-RSH-CAM single point, with a search for lower states, in our DFT code, 2 runs (60 atoms): 562 to 1,214 s each on 8 vCPUs (AMD EPYC, Intel Xeon).", "DD-RSH-CAM relaxation, with a search for lower states, in our DFT code, 8 runs (60 atoms): 348 to 4,326 s each on 8 vCPUs (AMD EPYC, Intel Xeon).", "DD-RSH-CAM band edges of the host in our DFT code (10 atoms): 46 s on 16 vCPUs (AMD EPYC).", "DD-RSH-CAM relaxation of the host's own cell in our DFT code (10 atoms): 126 s on 8 vCPUs (AMD EPYC).", "DD-RSH-CAM band edges of the host in our DFT code (10 atoms): 94 s on 8 vCPUs (AMD EPYC).", "HSE06 single point of a reference in our DFT code, 2 runs (1 atoms): 18 s each on 8 vCPUs (AMD EPYC).", "r²SCAN single point, with a search for lower states, in our DFT code, 6 runs (60 atoms): 42 to 145 s each on 8 vCPUs (AMD EPYC, Intel Xeon).", "r²SCAN single point of a reference in our DFT code, 2 runs (1 atoms): 3 to 4 s each on 8 vCPUs (AMD EPYC).", "G₀W₀ of the host in our DFT code (10 atoms): 34 s on 16 vCPUs (Intel Xeon).", "G₀W₀ of a doped supercell in our DFT code, 2 runs (60 atoms): 67 to 69 s each on 16 vCPUs (Intel Xeon)."]}